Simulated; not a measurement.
{"formula": "SrAg2P4O12", "space_group": "P4/nbm", "property": "core-level shift in X-ray photoemission", "of": {"line": "P 2p", "reference": "CoP, in space group 62"}, "method": {"name": "r²SCAN without spin–orbit coupling, with a core electron taken out of one atom in a supercell of 76 atoms, and the valence electrons relaxed (ΔSCF). Our own script subtracts the reference crystal's result", "program": "VASP 6.6.1, with our DFT code and pydefect 0.10.1 for a charged supercell's images", "known_error": "In our tests on 16 lines of oxides with a gap, 11 shifts were 0.4 to 1.5 eV above the measured ones, by 1.1 on average, and the others, which were Ti's and those of the narrow-gap Bi₂O₂Se, were up to 0.8 below them."}, "notes": ["The hole leaves the supercell charged. The screening part includes a correction of +0.73 eV for its periodic images, with the electrons' permittivity of 2.8 that our DFT code gives in r²SCAN.", "Where P is bonded to oxygen or fluorine, as here, its line is less sure than usual. In our tests on oxides, a second code's shifts differed from VASP's by 0.3 to 0.5 eV.", "Counted from the valence band's top, as the known error's measurements of such crystals are too, a shift tells as much of that top as of the atom's charge. Counted from the Fermi level, as most spectra are, the line would lie higher by up to that top's real distance from the conduction band. The top is r²SCAN's, whose error differs between kinds of state, so a small shift between two crystals with unlike tops may be the functional's.", "A positive shift is a higher binding energy than the reference's. The initial-state part is from the level's depth in the ground state, and the screening part is positive where the hole is screened less well than in the reference. Satellites, vibrations and surfaces are left out.", "The level's depth is from the crystal's own cell, and the screening part from two runs of the supercell with the same settings, with the hole and without. There the hole's atom is a species of its own, and the others may have softer PAW files.", "The reference was calculated at its measured structure.", "The remaining notes are on the crystal's structure and ground state.", "r²SCAN puts Cu's and Ag's filled d levels too high, so such a compound's gap is typically 0.8 to 1.5 eV too narrow, and can close."], "structure": {"origin_choice": 2, "cell": {"a": 9.918, "c": 5.122}, "sites": [["Ag", "4e", 0, 0, 0], ["Sr", "2a", 0.25, 0.25, 0], ["P", "8l", 0.5374, 0.25, 0.5], ["O", "8m", 0.1397, 0.8603, 0.3799], ["O", "16n", 0.0378, 0.1929, 0.2744]], "relaxed_in": "r²SCAN", "starting_structure": "a guess, made by putting other elements into another crystal's structure, and relaxing or resizing it with learned potentials"}, "values": {"binding_energy_from_the_valence_band_top_eV": 132.89, "binding_energy_shift_eV": 3.39, "initial_state_part_eV": 0.68, "screening_part_eV": 2.71, "counted_from": "the valence band's top", "reference_counted_from": "the Fermi level"}, "ground_state": {"method": "r²SCAN", "program": "our DFT code", "energy_above_hull_meV_per_atom": 0, "magnetic_order": "none"}, "run_times": {"this_property": ["Our DFT code, r²SCAN DFPT permittivity and Born charges with their ground state (38 atoms, 24 k-points, further k-points of its own for the field's response): 27 s on 16 vCPUs (AMD EPYC).", "pydefect, image-charge correction: 1 s on 4 vCPUs (Intel Xeon).", "Its runs, timed or not, include those on its reference."]}}